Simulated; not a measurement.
{"formula": "Y5Co5In", "space_group": "Cmcm", "property": "Bader charges", "method": {"name": "r²SCAN, with Bader's analysis of the density", "program": "our DFT code", "known_error": "In our tests on over 100 crystals, our DFT code's and VASP's mean charges of an element differed by 0.01 e in the median, and by about 0.3 e at most, in perchlorates, where our DFT code's match a calculation with all the electrons."}, "notes": ["Sites are numbered by element in the order of the structure's list, and are given only where an element's atoms differ by 0.05 e or more.", "A Bader charge is not an oxidation state: in a salt it's usually smaller, and in an alloy it also counts how the atoms share the space.", "Our own script averages the atoms' charges, and gives any maximum of the density on a bond between two like atoms of a non-metal or metalloid to those atoms.", "Electrons between the atoms, as in an electride, count as an atom's unless the density has a maximum there.", "The remaining notes are on the crystal's structure and ground state.", "r²SCAN puts the magnetic metals Cr, Fe and Co too low in energy beside many of their compounds, so one that has been made can seem unstable, most of all where that element is among its competing phases.", "r²SCAN can give a metal moments that are too large, or that the real one lacks, and can choose the wrong order."], "values": {"mean_charges_e": {"Y": 1.48, "Co": -1.34, "In": -0.73}, "charges_of_unlike_sites_e": {"Co1": -1.45, "Co2": -1.45, "Co3": -1.16}, "mean_basin_volumes_Å3": {"Y": 17.3, "Co": 22.8, "In": 25.9}}, "structure": {"cell": {"a": 4.25, "b": 10.182, "c": 20.891}, "sites": [["Y", "4c", 0, 0.3048, 0.25], ["Y", "8f", 0, 0.016, 0.1576], ["Y", "8f", 0, 0.2992, 0.0661], ["Co", "4c", 0, 0.6109, 0.25], ["Co", "8f", 0, 0.2864, 0.6566], ["Co", "8f", 0, 0.4055, 0.5671], ["In", "4a", 0, 0, 0]], "relaxed_in": "r²SCAN", "starting_structure": "a guess, made by putting other elements into another crystal's structure, and relaxing or resizing it with learned potentials"}, "ground_state": {"method": "r²SCAN", "program": "our DFT code", "energy_above_hull_meV_per_atom": 81, "magnetic_order": "antiferromagnetic"}, "run_times": {"this_property": ["Our DFT code, r²SCAN single point with Bader charges (44 atoms, 96 k-points, spin-polarised): 8.2 min on 16 vCPUs (AMD EPYC)."]}}